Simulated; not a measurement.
{"formula": "Tm2Ni2Sn", "space_group": "P4/mbm", "property": "optical response and colour of a metal", "method": {"name": "r²SCAN", "program": "our DFT code", "known_error": "In our tests on 21 metals, its reflectance near 633 nm missed the measured one by 4 percentage points in the median, but by 19 to 28 in copper, TiN and AuAl₂, and in an earlier test by 38 in VN."}, "notes": ["The spectrum is that of independent particles, without local fields or spin–orbit coupling. The free electrons' damping isn't calculated, but taken as 0.1 eV. The transitions between bands are smeared by 0.1 eV, and their lifetimes, which would smooth peaks and dips, are left out.", "A reflectance is a flat surface's at normal incidence, and the colour is that of its mirror reflection in daylight. They and ε are means over polarisations. The film is free-standing and has that mean ε, and the sunlight is AM1.5G. The sphere is far smaller than the wavelength, and a value for a range is a mean over photon energy.", "The 4f electrons of Tm are held in the core, so every transition from or to them is missing.", "The lowest plasmon is taken as the first energy at which ε₁ rises through zero with an ε₂ under 2, or under 5 if that zero is sharp. The strongest peak of energy loss can lie far higher. Over 8 eV ε₁ often grazes zero, so the plasmon can be many eV wide, and another zero could have counted. Its energy hasn't been tested against measurement.", "The remaining notes are on the crystal's structure and ground state.", "A real form can lie above another if it is made at high pressure or temperature. DFT can also misrank two forms, as r²SCAN puts rutile above anatase, and hcp Co above bcc.", "Tm is calculated as trivalent, with its 4f electrons held in the core, so their moment and levels are left out. Its PAW file is pslibrary's, regenerated with an added f projector that was set by agreement with VASP.", "The ground state's values with spin–orbit coupling are our DFT code's without it, plus the changes that VASP finds in r²SCAN, since our DFT code can't add it with our PAW files that hold 4f electrons in the core."], "structure": {"cell": {"a": 7.244, "c": 3.574}, "sites": [["Tm", "4g", 0.1726, 0.6726, 0], ["Ni", "4h", 0.3792, 0.8792, 0.5], ["Sn", "2b", 0, 0, 0.5]], "relaxed_in": "r²SCAN", "starting_structure": "a calculated one from the Materials Project"}, "values": {"unscreened_plasma_energy_of_free_electrons_eV": 4.23, "least_unscreened_plasma_energy_over_polarisations_eV": 3.33, "polarisation_of_plasmon_and_onset": "along c", "lowest_plasmon_eV": 15.3, "interband_onset_eV": null, "reflectance_percent": {"450 nm": 51, "550 nm": 55, "633 nm": 57, "650 nm": 57}, "permittivity_at_633_nm": {"ε1": -2.0, "ε2": 19}, "interband_ε2": {"0.5 eV": 51, "0.75 eV": 59, "1 eV": 31, "1.25 eV": 27, "1.5 eV": 26, "2 eV": 19, "3 eV": 13, "5 eV": 7.0}, "plasmonic_quality_−ε1/ε2_at_633_nm": 0.11, "colour_CIELAB": {"L*": 79, "a*": 2, "b*": 3, "C*": 4}, "sunlight_absorbed_by_an_opaque_piece_percent": 40, "daylight_through_a_10_nm_film_percent": 25, "width_of_hyperbolic_range_eV": 0.0, "absorption_of_a_small_sphere_in_water_um2_per_um3": {"400 to 700 nm": 17, "700 to 1350 nm": 5.1}, "mean_interband_ε2_from_800_to_2500_nm": 38}, "ground_state": {"method": "r²SCAN", "program": "our DFT code", "energy_above_hull_meV_per_atom": 18, "magnetic_order_without_4f_moments": "none"}, "notes_on_the_results": {"notes": ["The free electrons' plasma energy is 4.23 eV (3.3 across c and 5.6 along c). The plasmon is given for light polarised along c, where the crystal conducts best. With the transitions between bands, the lowest plasmon lies at 15.30 eV, where that polarisation's ε₁ rises through zero and ε₂, with the free electrons' part, is 0.42.", "For light polarised along c, the ε₂ of the transitions between bands is already over 1 at 0.3 eV, the lowest energy that is looked at, so no onset is given. A clear window, in which it stays under 1 just above the plasmon, is looked for only where the plasmon lies under 5 eV.", "At 633 nm, by axis, ε is 2.3 + 20i across c and −10 + 16i along c. Depending on the polarisation, it reflects 52% across c and 66% along c, a contrast of 14 points.", "The absorption of a small sphere of it in water has no strong, clear peak between 0.5 and 5 eV, but rises to 78 μm² per μm³ by 5 eV. The sphere's plasmon needs ε₁ near −3.5 and a small ε₂.", "From 1.30 eV to 1.61 eV, ε₁ is negative for one polarisation and positive for another, and that is the widest of several such stretches. But to count as hyperbolic it has to be larger in size than ε₂ in both, and no such range is 0.05 eV wide. Within that stretch it comes nearest at 1.42 eV, where ε is 2.6 + 25i across c and −13 + 30i along c.", "The remaining notes are on the crystal's structure and ground state.", "The crystal lies 18 meV per atom above another structure of this formula, one built by analogy with a form of Tm₂Ni₂Pb, in space group Cmmm."]}, "run_times": {"this_property": ["Our DFT code, r²SCAN single point with independent-particle optics (10 atoms, 300 k-points, 95 empty bands): 24 min on 4 vCPUs (AMD EPYC)."]}}